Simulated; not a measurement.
{"formula": "YNiZnGe2", "space_group": "I-4m2", "property": "electric field gradients and quadrupole couplings", "method": {"name": "r²SCAN", "program": "our DFT code", "known_error": "In our tests on 74 crystals, 83 quadrupole couplings of various elements lay typically 10% from the measured ones, and within 25% four times in five, though small ones can be far off."}, "notes": ["The gradients are for atoms at rest. Vzz is the tensor's principal value of largest size. A coupling is the size of eQVzz/h, for the isotope's tabulated quadrupole moment Q (Stone, IAEA, INDC(NDS)-0833, 2021).", "The gradient at Ni is less sure than the known error says. In our repeats of gradients over 0.3 × 10²¹ V/m² that passed our other checks, our DFT code's and VASP's sizes differed by over a quarter at 17 of 48 sites of Ni and 12 of 44 of Ir, against 4% of all others."], "caution": "Some of these results are doubtful; see the notes after them.", "structure": {"cell": {"a": 4.012, "c": 10.41}, "sites": [["Y", "2a", 0, 0, 0], ["Ni", "2c", 0, 0.5, 0.25], ["Zn", "2d", 0, 0.5, 0.75], ["Ge", "4e", 0, 0, 0.3814]], "relaxed_in": "r²SCAN", "starting_structure": "a calculated one from the Alexandria database"}, "values": {"sites": {"Y": {"Vzz_1e21_V_per_m2": 1.04, "asymmetry": 0.0}, "Ni": {"Vzz_1e21_V_per_m2": 0.44, "asymmetry": 0.0, "isotope": "61Ni", "quadrupole_coupling_size_MHz": 1.72, "highest_NQR_line_MHz": 0.858}, "Zn": {"Vzz_1e21_V_per_m2": -0.9, "asymmetry": 0.0, "Vzz_axis": "along c", "isotope": "67Zn", "quadrupole_coupling_size_MHz": 2.65, "highest_NQR_line_MHz": 0.795}, "Ge": {"Vzz_1e21_V_per_m2": 6.49, "asymmetry": 0.51, "isotope": "73Ge", "quadrupole_coupling_size_MHz": 30.8, "highest_NQR_line_MHz": 5.02}}}, "ground_state": {"method": "r²SCAN", "program": "our DFT code", "energy_above_hull_meV_per_atom": 22, "magnetic_order": "none"}, "notes_on_the_results": {"notes": ["At Y, Ni and Ge, a coarser mesh of k-points may change the gradient by up to a quarter, or by 0.04 × 10²¹ V/m² where it is small."]}, "run_times": {"this_property": ["Our DFT code, r²SCAN single point with electric field gradients, 2 runs (5 atoms): 35 s (2,304 k-points) and 61 s (4,800 k-points) on 4 vCPUs (AMD EPYC)."]}}